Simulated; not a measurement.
{"formula": "K2PdVSe4", "space_group": "Fddd", "property": "orbital make-up of the electronic states", "method": {"name": "r²SCAN+rVV10, with Löwdin's projections of the states", "program": "our DFT code", "known_error": "In our tests on 61 crystals, our DFT code and VASP agreed within 0.05 eV on a centre and 1 point on a share nine times in ten, but another choice of orbitals often changes a share by 10 to 60% of itself, and typically moves a centre by 0.1 eV, or by 0.3 for an early metal's d and 0.7 for a metal's p."}, "notes": ["Our DFT code projects the states on free atoms' orbitals, made orthogonal by Löwdin's method, and our own script averages over energy, so counts and shares are approximate.", "A shell's centre is the mean energy of the middle 80% of its filled states, over all its element's atoms, and its marks are the means around their 10% and 90% points. Its count includes its share of the bonds, so a formally empty shell has one too.", "Energies are from the Fermi level, and states are counted down to −12 eV, or −17 for K 3p, V 3d and Se 4p. A shell may have gaps between its marks, so its centre is a mean and needn't be a level. Weight in a distant band can pull a mark far out, and the centre too.", "Densities of states are of both spins, and are converged to about 5%, except beside narrow peaks and in dips. Those at the Fermi level are averaged over about 0.1 eV, so beside a steep edge they take in its tail.", "The empty d shell of K isn't projected on, though those of Ca, Sr and Ba are. So the other atoms' figures take in part of that weight, and can read up to about a fifth higher than they would beside one of those three.", "The rest of the states lies in shells that aren't named, such as most elements' outer s, or in no orbital, as between the atoms. Most metals' empty p shells aren't projected on, so their neighbours' counts and shares take in part of that weight.", "These states are calculated without spin–orbit coupling, which would split Se 4p."], "values": {"filled_shells": {"K 3p": {"electrons_per_atom": 6.0, "centre_eV": -14.06, "lower_mark_eV": -14.2, "upper_mark_eV": -13.8}, "Pd 4d": {"electrons_per_atom": 9.1, "centre_eV": -2.77, "lower_mark_eV": -4.3, "upper_mark_eV": -0.6}, "V 3d": {"electrons_per_atom": 3.8, "centre_eV": -2.34, "lower_mark_eV": -5.2, "upper_mark_eV": -0.7}, "Se 4p": {"electrons_per_atom": 4.6, "centre_eV": -2.81, "lower_mark_eV": -4.4, "upper_mark_eV": -0.6}}, "states_at_the_fermi_level_per_eV_per_atom": 0.54, "mean_states_per_eV_per_atom_in_ranges_from_the_fermi_level": {"−1.5 to 0 eV": 0.59, "−0.3 to 0 eV": 0.81, "0 to 0.3 eV": 0.22, "0 to 1.5 eV": 0.28}, "shares_at_the_fermi_level_percent": {"Se 4p": 56, "Pd 4d": 26, "V 3d": 15, "the rest": 4}, "states_at_the_fermi_level_per_eV_per_atom_of_its_element": {"Pd 4d": 1.11, "V 3d": 0.63, "Se 4p": 0.6}}, "structure": {"origin_choice": 2, "cell": {"a": 5.733, "b": 13.251, "c": 22.53}, "sites": [["K", "16g", 0.125, 0.125, 0.3037], ["Pd", "8a", 0.125, 0.125, 0.125], ["V", "8b", 0.125, 0.125, 0.625], ["Se", "32h", 0.1016, 0.2696, 0.8169]], "relaxed_in": "r²SCAN+rVV10", "starting_structure": "a calculated one from the Alexandria database"}, "ground_state": {"method": "r²SCAN+rVV10", "program": "our DFT code", "energy_above_hull_meV_per_atom": 62, "magnetic_order": "none"}, "notes_on_the_results": {"notes": ["Within 1.5 eV of the Fermi level the density of states, per eV and atom and averaged over about 0.1 eV, is highest (1.28) at −1.25 eV. It stays above half of that from −1.33 to −1.12 eV. Unaveraged, it is under 0.002, as in a gap or a very light band, from about +0.68 to +0.98 eV."]}, "run_times": {"this_property": ["Our DFT code, r²SCAN+rVV10 single point with density of states (16 atoms, 7×7×7 k-mesh, 13×13×13 k-mesh for the density of states): 3.6 min on 16 vCPUs (Intel Xeon)."]}}